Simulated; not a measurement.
{"material": "amorphous SiO₂/largely crystalline HfO₂ with an oxide layer of 50% V and 50% Y", "family": "dipole layers between amorphous silica and largely crystalline hafnia", "design": {"dopant": "V", "codopant": "Y", "share": 50}, "added_cations_1e14_per_cm2": {"V": 3.63, "Y": 3.63}, "method": "Learned potentials made this structure. NEP89 quenched the two films, and PET-MAD relaxed them, and then, with every mass set to 25 u, melted the middle of the stack at 5000 K, held it at 3200 K for 4.5 ps, cooled it to 1400 K in 9 ps and then to 100 K, and relaxed it. r²SCAN at 500 eV (PAW, Γ point, dipole correction) then relaxed it for up to 12 steps, towards 0.12 eV/Å. Atoms tagged 0 stayed where the potentials put them, and those tagged 2 moved as one body. The undoped stacks' and crystalline oxides' values were calculated beforehand in the DFT code, with the same PAW files. A threshold shift is the vacuum step of a blank, which is the same stack with a layer of HfO₂, less this stack's.", "check_against_measurements": "This method missed its check: for six elements, differences between mean shifts were 0.32 V off, where 0.25 was allowed and predicting no change gives 0.44. That supports a large change's direction, and not its size. The other quantities are unchecked. No measured shift was compared for V. Measured with Y alone, in other stacks: −0.14 V for 0.1 nm of its oxide, and −0.22 V for 0.7 nm (Zheng et al., IEEE Transactions on Electron Devices, 2022).", "limits": "There is no silicon channel, gate metal or fixed charge, and the layer was put at the interface by hand. The potentials have no explicit long-range electrostatics. PET-MAD's energies favour large dipoles more than r²SCAN's do, so it probably exaggerates differences between layers. The slab's free faces can set its gap. The melt's height is fixed by an assumed volume for each oxide, which the added thickness mostly repeats.", "note": "This is one small glass. Its step scatters from glass to glass by 0.6 to 1.2 V, depending on the layer, so only the mean of many is a prediction. A state's shares are as the DFT code divides it among the atoms, and another division would give other shares.", "zero_of_the_shifts": "The blank only adds HfO₂ to HfO₂, which should shift nothing, yet its vacuum step lies 0.26 ± 0.05 V from that of the stack with no layer, for an unknown cause. So the zero of these shifts is unsure by about that much, and those from the blank were mostly more negative than the measured ones. This layer's mean shift is negative from the blank and positive from the stack with no layer, so the calculation doesn't show which way it moves a threshold.", "threshold_shift_of_all_cells_V": {"mean": -0.261, "standard_error": 0.068, "cells": 127, "mean_from_the_stack_with_no_layer": 0.007}, "r2SCAN": {"vacuum_step_hafnia_less_silica_eV": -1.504, "slab_gap_eV": 1.903, "highest_filled_state_shares": {"Si": 0.0, "O": 0.95, "Hf": 0.05, "Y": 0.0, "V": 0.0}, "lowest_empty_state_shares": {"Si": 0.0, "O": 0.23, "Hf": 0.02, "Y": 0.0, "V": 0.74}, "threshold_shift_V": 0.883, "largest_force_left_eV_per_angstrom": 0.089, "dopants": {"V": {"effective_coordination_number": 4.04, "oxygen_bond_angstrom": 1.732, "share_of_its_oxygens_on_Si": 0.18, "share_of_its_oxygens_on_Hf": 0.65}, "Y": {"effective_coordination_number": 5.16, "oxygen_bond_angstrom": 2.263, "share_of_its_oxygens_on_Si": 0.37, "share_of_its_oxygens_on_Hf": 0.53}}, "Si_O_Si_bridges": 41, "oxygens_on_one_Si": 14, "O_O_bonds": 0}, "structure_from_the_learned_potentials": {"cell_angstrom": [10.5, 10.5, 30.0], "elements": "Si O O Si Si O O O O Si O O O Si O Si O Si O O O O Si O Si Si Si Si O O Si O O O Si Si Si Si O O O O Si O O O Si O O O O O O O O Si O O O O O O O O O Si O Si O Si O Si O O O Hf O O Hf O Hf Hf Hf O O Hf Hf O Hf O O O Hf O Hf O O O O O Hf Hf O O Hf O Hf O O O O O O Hf Hf O O Hf O O O O O Hf O Hf O O O Hf O Hf O O O Hf Hf O O Hf O O O O O O Y V O O O O O O O Y O O V O O Y O O O V V Y", "tags": "011110101110101011011100011100110011010010000101001111111101111000100001212211212121211222211211112122212211112111122122121122222212211212112121111111111111111111111111", "positions_angstrom": [[6.169, 8.598, 8.645], [0.077, 10.344, 11.995], [9.832, 3.128, 9.981], [9.986, 9.637, 10.646], [10.405, 7.333, 17.68], [3.147, 6.063, 6.886], [1.622, 7.377, 11.736], [7.966, 6.501, 6.142], [5.354, 8.254, 10.02], [10.48, 10.168, 13.614], [10.487, 3.283, 18.795], [3.481, 0.656, 8.306], [8.327, 4.61, 11.513], [1.668, 5.991, 7.576], [6.741, 7.676, 12.354], [1.436, 3.488, 6.277], [10.461, 8.542, 13.711], [1.798, 1.409, 15.159], [7.749, 8.847, 8.836], [3.393, 1.232, 15.349], [5.118, 1.182, 10.31], [2.558, 7.878, 14.068], [9.06, 3.06, 6.622], [9.16, 4.525, 7.267], [2.323, 1.757, 8.493], [9.881, 4.366, 11.079], [6.972, 3.858, 12.008], [0.952, 7.124, 10.28], [2.502, 4.258, 5.264], [5.231, 5.897, 5.486], [8.368, 7.549, 9.616], [5.028, 4.688, 15.411], [0.892, 1.212, 9.015], [1.892, 6.64, 9.056], [5.91, 7.107, 11.028], [1.214, 4.088, 13.707], [6.396, 6.218, 6.63], [1.2, 7.567, 13.29], [6.425, 4.864, 7.567], [9.197, 1.808, 7.656], [9.346, 0.594, 14.305], [5.918, 7.503, 7.486], [6.14, 3.351, 6.99], [2.119, 2.193, 6.941], [5.834, 2.175, 8.06], [3.18, 2.791, 9.59], [3.899, 4.96, 5.913], [5.09, 9.197, 13.802], [10.445, 3.09, 5.682], [4.702, 3.563, 6.241], [0.254, 4.278, 15.151], [3.827, 2.509, 12.205], [10.441, 5.821, 10.549], [0.318, 3.93, 12.347], [7.573, 8.58, 14.846], [4.422, 2.595, 10.75], [5.785, 3.611, 10.91], [9.261, 0.389, 9.886], [7.493, 2.953, 6.108], [4.773, 6.243, 11.692], [7.181, 6.554, 10.128], [0.574, 8.687, 9.834], [1.359, 10.491, 14.465], [9.209, 6.753, 8.474], [0.376, 6.528, 6.655], [5.028, 0.92, 8.724], [0.906, 1.777, 16.434], [9.854, 1.72, 9.138], [5.696, 10.062, 8.224], [9.309, 6.097, 7.025], [1.32, 4.409, 7.637], [10.196, 5.846, 15.09], [7.294, 10.043, 22.918], [8.581, 1.301, 17.567], [2.041, 2.307, 24.684], [5.545, 3.679, 23.209], [5.761, 4.051, 17.827], [9.066, 8.676, 21.026], [3.796, 6.262, 24.312], [1.964, 3.337, 21.076], [2.044, 3.677, 23.211], [4.493, 5.755, 17.057], [9.044, 8.929, 23.211], [6.908, 5.503, 19.838], [5.547, 5.117, 24.735], [9.66, 2.728, 16.656], [0.256, 7.364, 20.608], [7.293, 7.517, 22.727], [0.296, 6.264, 24.312], [0.292, 7.516, 22.727], [9.044, 7.558, 24.685], [8.613, 5.873, 14.91], [0.17, 2.233, 20.638], [5.546, 10.367, 24.734], [7.206, 4.627, 15.561], [1.682, 2.542, 14.011], [0.771, 8.364, 18.66], [6.562, 0.457, 19.379], [2.041, 7.557, 24.687], [9.33, 3.686, 21.09], [2.043, 8.928, 23.213], [7.296, 6.264, 24.311], [3.789, 7.516, 22.728], [9.18, 0.94, 20.232], [0.294, 1.014, 24.309], [0.294, 10.042, 22.921], [8.85, 4.656, 19.387], [3.695, 3.155, 19.011], [3.714, 8.188, 19.02], [4.018, 0.182, 20.026], [0.29, 2.265, 22.725], [1.913, 6.143, 20.57], [0.354, 6.815, 16.216], [7.18, 8.102, 16.769], [7.422, 7.537, 20.602], [9.044, 10.367, 24.735], [3.788, 2.265, 22.726], [5.185, 9.616, 18.692], [0.296, 4.793, 22.922], [2.045, 10.366, 24.735], [0.496, 6.137, 13.698], [5.542, 2.309, 24.68], [2.038, 8.673, 21.037], [3.669, 7.191, 20.688], [2.047, 5.116, 24.736], [3.795, 1.015, 24.31], [9.042, 2.309, 24.681], [3.795, 4.792, 22.921], [5.542, 7.558, 24.683], [9.045, 3.679, 23.209], [5.294, 3.366, 20.973], [7.295, 1.015, 24.308], [3.794, 10.041, 22.921], [8.6, 4.363, 17.246], [8.284, 2.843, 15.149], [5.544, 8.929, 23.21], [3.578, 2.064, 20.581], [7.29, 2.268, 22.724], [7.413, 10.414, 12.829], [2.243, 9.791, 19.2], [9.046, 5.117, 24.735], [1.653, 1.03, 19.969], [7.295, 4.794, 22.919], [5.512, 8.258, 21.085], [8.984, 8.344, 10.923], [5.74, 9.565, 16.785], [1.962, 4.541, 18.987], [7.706, 1.452, 13.816], [9.003, 8.055, 17.512], [6.718, 8.238, 18.814], [4.411, 5.674, 19.407], [6.435, 4.39, 13.451], [7.482, 3.021, 19.409], [3.213, 10.097, 17.552], [10.45, 6.047, 18.706], [4.182, 6.352, 13.771], [6.665, 6.234, 16.753], [9.06, 6.24, 20.697], [5.596, 4.315, 19.476], [4.383, 7.318, 15.88], [2.7, 4.76, 13.737], [3.697, 9.408, 15.518], [2.654, 5.267, 17.168], [7.717, 2.401, 12.416], [6.192, 1.556, 14.464], [6.705, 8.992, 13.452], [7.924, 1.393, 19.161], [4.237, 2.907, 14.177]]}, "structure_after_r2SCAN": {"cell_angstrom": [10.5, 10.5, 30.0], "elements": "Si O O Si Si O O O O Si O O O Si O Si O Si O O O O Si O Si Si Si Si O O Si O O O Si Si Si Si O O O O Si O O O Si O O O O O O O O Si O O O O O O O O O Si O Si O Si O Si O O O Hf O O Hf O Hf Hf Hf O O Hf Hf O Hf O O O Hf O Hf O O O O O Hf Hf O O Hf O Hf O O O O O O Hf Hf O O Hf O O O O O Hf O Hf O O O Hf O Hf O O O Hf Hf O O Hf O O O O O O Y V O O O O O O O Y O O V O O Y O O O V V Y", "tags": "011110101110101011011100011100110011010010000101001111111101111000100001212211212121211222211211112122212211112111122122121122222212211212112121111111111111111111111111", "positions_angstrom": [[6.169, 8.598, 8.645], [-0.137, 10.258, 12.095], [9.75, 3.137, 9.894], [9.897, 9.583, 10.678], [9.652, 6.749, 17.533], [3.147, 6.063, 6.886], [1.523, 7.235, 11.797], [7.966, 6.501, 6.142], [5.353, 8.226, 10.017], [10.218, 9.946, 13.682], [9.832, 2.538, 18.66], [3.481, 0.656, 8.306], [8.238, 4.48, 11.506], [1.668, 5.991, 7.576], [6.639, 7.39, 12.324], [1.436, 3.488, 6.277], [10.212, 8.329, 13.696], [1.546, 1.111, 15.234], [7.749, 8.847, 8.836], [3.124, 0.883, 15.453], [5.062, 1.183, 10.308], [2.267, 7.482, 14.19], [9.06, 3.06, 6.622], [9.16, 4.525, 7.267], [2.323, 1.757, 8.493], [9.793, 4.293, 11.044], [6.852, 3.72, 11.897], [0.913, 7.05, 10.294], [2.502, 4.258, 5.264], [5.231, 5.897, 5.486], [8.317, 7.512, 9.597], [4.712, 4.261, 15.239], [0.892, 1.212, 9.015], [1.892, 6.64, 9.056], [5.814, 6.965, 10.934], [1.0, 3.734, 13.647], [6.396, 6.218, 6.63], [0.932, 7.316, 13.314], [6.425, 4.864, 7.567], [9.197, 1.808, 7.656], [9.096, 0.365, 14.43], [5.918, 7.503, 7.486], [6.14, 3.351, 6.99], [2.119, 2.193, 6.941], [5.834, 2.175, 8.06], [3.143, 2.828, 9.526], [3.899, 4.96, 5.913], [4.791, 8.82, 13.658], [10.445, 3.09, 5.682], [4.702, 3.563, 6.241], [-0.049, 3.946, 14.942], [3.719, 2.526, 12.111], [10.394, 5.737, 10.542], [0.206, 3.666, 12.238], [7.143, 8.219, 14.849], [4.35, 2.614, 10.675], [5.692, 3.626, 10.755], [9.277, 0.375, 9.895], [7.493, 2.953, 6.108], [4.617, 6.128, 11.537], [7.124, 6.481, 10.041], [0.532, 8.635, 9.93], [1.098, 10.197, 14.549], [9.209, 6.753, 8.474], [0.376, 6.528, 6.655], [5.028, 0.92, 8.724], [0.584, 1.542, 16.439], [9.854, 1.72, 9.138], [5.696, 10.062, 8.224], [9.309, 6.097, 7.025], [1.32, 4.409, 7.637], [9.859, 5.478, 14.932], [6.519, 9.09, 22.751], [7.947, 0.5, 17.294], [1.265, 1.355, 24.516], [4.769, 2.726, 23.041], [5.024, 3.29, 17.636], [8.278, 7.751, 20.845], [3.021, 5.31, 24.144], [1.249, 2.499, 20.898], [1.269, 2.725, 23.043], [4.108, 5.176, 16.958], [8.268, 7.976, 23.044], [6.168, 4.603, 19.7], [4.772, 4.164, 24.567], [9.076, 1.875, 16.428], [-0.52, 6.489, 20.418], [6.517, 6.564, 22.56], [-0.479, 5.311, 24.144], [-0.484, 6.563, 22.559], [8.269, 6.606, 24.517], [8.269, 5.482, 14.874], [-0.517, 1.45, 20.449], [4.771, 9.415, 24.566], [6.88, 4.179, 15.386], [1.507, 2.199, 14.008], [-0.006, 7.669, 18.615], [5.955, -0.424, 19.332], [1.266, 6.605, 24.519], [8.527, 2.764, 20.907], [1.268, 7.975, 23.045], [6.521, 5.311, 24.143], [3.014, 6.563, 22.56], [8.533, 0.119, 19.95], [-0.481, 0.062, 24.141], [-0.481, 9.089, 22.753], [8.132, 3.799, 19.203], [3.052, 2.319, 18.843], [3.005, 7.342, 18.853], [3.31, -0.672, 19.976], [-0.485, 1.313, 22.557], [1.145, 5.268, 20.221], [-0.082, 6.382, 16.16], [6.447, 7.474, 16.634], [6.654, 6.589, 20.454], [8.269, 9.414, 24.567], [3.012, 1.313, 22.558], [4.506, 8.809, 18.677], [-0.479, 3.84, 22.754], [1.27, 9.414, 24.568], [0.117, 5.934, 13.573], [4.766, 1.356, 24.512], [1.304, 7.77, 20.889], [2.887, 6.311, 20.511], [1.272, 4.163, 24.569], [3.019, 0.062, 24.142], [8.266, 1.356, 24.513], [3.019, 3.84, 22.754], [4.767, 6.606, 24.515], [8.269, 2.727, 23.041], [4.57, 2.446, 20.813], [6.52, 0.063, 24.14], [3.018, 9.089, 22.754], [8.017, 3.47, 17.06], [7.976, 2.461, 14.815], [4.768, 7.977, 23.043], [2.844, 1.223, 20.434], [6.514, 1.315, 22.557], [7.288, 10.08, 12.784], [1.549, 8.951, 19.08], [8.27, 4.165, 24.567], [0.95, 0.2, 19.79], [6.52, 3.842, 22.751], [4.745, 7.382, 20.914], [8.894, 8.284, 10.927], [5.192, 9.095, 16.828], [1.364, 3.706, 18.595], [7.378, 1.181, 13.592], [8.314, 7.545, 17.282], [5.952, 7.344, 18.665], [3.724, 4.827, 19.293], [6.257, 4.229, 13.313], [6.747, 2.146, 19.142], [2.563, 9.327, 17.459], [9.553, 5.392, 18.455], [3.954, 6.018, 13.606], [6.317, 5.5, 16.802], [8.338, 5.31, 20.575], [4.835, 3.412, 19.297], [4.342, 6.862, 15.819], [2.426, 4.488, 13.675], [3.361, 9.034, 15.462], [2.29, 4.603, 16.919], [7.424, 2.163, 12.194], [5.847, 1.262, 14.197], [6.441, 8.685, 13.41], [7.258, 0.534, 18.918], [3.897, 2.541, 14.14]]}, "run_times": ["melt and quench of 2 cells with the learned potential PET-MAD, 64 runs (168 atoms): 2,280 to 5,525 s each on 4 vCPUs (AMD EPYC, Intel Xeon).", "r²SCAN relaxation, 128 runs (168 atoms): 89 to 735 s each on 16 vCPUs (AMD EPYC, Intel Xeon).", "HSE06 single point, 4 runs (168 atoms): 454 to 712 s each on 16 vCPUs (AMD EPYC)."]}